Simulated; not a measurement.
{"formula": "Rb2SiS3", "space_group": "C2/m", "property": "electric field gradients and quadrupole couplings", "method": {"name": "r²SCAN+rVV10", "program": "dft", "known_error": "In our tests on 74 crystals, 83 quadrupole couplings of various elements lay typically 10% from the measured ones, and within 25% four times in five, though small ones can be far off."}, "notes": ["The gradients are for atoms at rest. Vzz is the tensor's principal value of largest size. A coupling is the size of eQVzz/h, for the isotope's tabulated quadrupole moment Q (Stone, IAEA, INDC(NDS)-0833, 2021). A site's number counts its element's sites in the structure's order.", "The remaining notes are on the crystal's structure and ground state.", "The gap in r²SCAN+rVV10 is typically 20 to 30% too narrow, by our tests."], "values": {"sites": {"Rb1": {"Vzz_1e21_V_per_m2": 4.17, "asymmetry": 0.3, "Vzz_axis": "at 45° to its shortest bond (to S)", "isotope": "87Rb", "quadrupole_coupling_size_MHz": 13.5, "highest_NQR_line_MHz": 6.83}, "Rb2": {"Vzz_1e21_V_per_m2": 2.92, "asymmetry": 0.04, "Vzz_axis": "at 37° to its shortest bond (to S)", "isotope": "87Rb", "quadrupole_coupling_size_MHz": 9.43, "highest_NQR_line_MHz": 4.72}, "Si": {"Vzz_1e21_V_per_m2": -3.66, "asymmetry": 0.75}, "S1": {"Vzz_1e21_V_per_m2": -11.8, "asymmetry": 0.57, "isotope": "33S", "quadrupole_coupling_size_MHz": 19.7, "highest_NQR_line_MHz": 10.4}, "S2": {"Vzz_1e21_V_per_m2": 11.6, "asymmetry": 0.22, "isotope": "33S", "quadrupole_coupling_size_MHz": 19.4, "highest_NQR_line_MHz": 9.77}, "S3": {"Vzz_1e21_V_per_m2": 11.9, "asymmetry": 0.17, "isotope": "33S", "quadrupole_coupling_size_MHz": 20.0, "highest_NQR_line_MHz": 10.0}}}, "structure": {"cell": {"a": 13.145, "b": 6.821, "c": 9.48, "beta": 124.97}, "sites": [["Rb", "4i", 0.0809, 0, 0.3615], ["Rb", "4i", 0.303, 0, 0.1868], ["Si", "4i", 0.3844, 0, 0.8207], ["S", "4g", 0, 0.2627, 0], ["S", "4i", 0.2106, 0, 0.7773], ["S", "4i", 0.389, 0, 0.6059]], "relaxed_in": "r²SCAN+rVV10", "starting_structure": "a measured one from the Crystallography Open Database"}, "ground_state": {"method": "r²SCAN+rVV10", "program": "dft", "energy_above_hull_meV_per_atom": 0, "magnetic_order": "none"}, "run_times": {"this_property": ["r²SCAN+rVV10 single point with electric field gradients (12 atoms, 120 k-points): 7 s on 16 vCPUs (AMD EPYC)."]}}